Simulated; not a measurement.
{"formula": "InSe3", "space_group": "P1", "property": "spin–orbit splittings at the band edges", "method": {"name": "r²SCAN with spin–orbit coupling", "program": "dft", "known_error": "In our tests on 11 semiconductors with no atom heavier than tellurium, r²SCAN's split-off energies were typically 5% under the measured ones (in Carrier and Wei, arXiv:cond-mat/0403409), while its gaps are usually too narrow, and its spin splittings have had only one test against measurement (Sakano et al., arXiv:1205.3005)."}, "notes": ["The bands, and so the gap, were made self-consistent with spin–orbit coupling, with no atom moved.", "Coordinates of k are in the reciprocal axes of the conventional cell."], "caution": "Some of these results are doubtful; see the notes after them.", "values": {"r²SCAN_gap_without_the_coupling_eV": 0.47, "r²SCAN_gap_with_the_coupling_eV": 0.45, "valence_top_at": "near k = (0, 0.1, 0.48)", "conduction_bottom_at": "near k = (0.15, 0.02, 0.27)", "valence_spin_splitting_meV": 11, "valence_spin_splitting_coefficient_α_eV_Å": 0.13, "conduction_spin_splitting_meV": 34}, "structure": {"cell": {"a": 3.958, "b": 7.091, "c": 8.586, "alpha": 71.81, "beta": 88.46, "gamma": 80.68}, "sites": [["In", "1a", 0, 0, 0], ["In", "1a", 0.4626, 0.276, 0.6024], ["Se", "1a", 0.033, 0.3248, 0.2339], ["Se", "1a", 0.3261, 0.5425, 0.3147], ["Se", "1a", 0.4531, 0.0375, 0.2218], ["Se", "1a", 0.5684, 0.7863, 0.912], ["Se", "1a", 0.5727, 0.9018, 0.621], ["Se", "1a", 0.9267, 0.3548, 0.7749]], "relaxed_in": "r²SCAN+rVV10", "starting_structure": "a calculated one from the Alexandria database"}, "ground_state": {"method": "r²SCAN+rVV10", "program": "dft", "energy_above_hull_meV_per_atom": 84, "magnetic_order": "none"}, "notes_on_the_results": {"notes": ["r²SCAN's gap with the coupling, 0.45 eV, is well under HSE06's with spin–orbit coupling, 0.93, which can make the spin splittings many times too large.", "Without the coupling, neither edge is a threefold level that lies clear of the other bands, so no split-off energy is given.", "Spins at the valence edge: the band's two branches lie 11 meV apart. The edge lies 0.105 Å⁻¹ from the zone-boundary point k = (0, 0, 0.5), where time reversal makes them meet, and 3.1 meV higher than the band there. Near that point they part by 2αk, with a linear coefficient α of 0.13 eV Å roughly along [3 −1 1] and next to nothing across it. The edge's offset is partly in a direction with less splitting, and parts the levels only as 0.043 Å⁻¹ would at the largest α. The spins keep mostly to one axis, roughly along [0 1 −1]. Their component along it makes up 96% of their squared length, with each direction of k weighted by its splitting squared. Rashba's pattern makes up 53% of the spins' squared length, with the same weights.", "Spins at the conduction edge: the band's two branches lie 34 meV apart, with their spins roughly along [2 2 −3]. The edge is a valley away from the k-points at which time reversal makes them meet, so it has no linear coefficient. Of such points the band comes nearest to the edge at the zone-boundary point k = (0, 0.5, 0.5), 57 meV higher, near which its branches part by 2αk, with α of 0.17 eV Å roughly along [3 2 −2], 0.13 roughly along [2 0 1], and next to nothing at right angles to both.", "The remaining notes are on the crystal's structure and ground state.", "Another structure of this formula, one from Alexandria in space group P1 too but with its atoms arranged differently, lies 22 meV per atom below the crystal.", "In r²SCAN+rVV10, a gap as narrow as this crystal's is often half the real one, or less."]}, "run_times": {"this_property": ["r²SCAN single point (8 atoms, 48 k-points): 18 s on 4 vCPUs (AMD EPYC).", "r²SCAN single point (8 atoms, 192 k-points): 18 s on 16 vCPUs (AMD EPYC).", "r²SCAN single point with band energies, 2 runs (8 atoms, 112 k-points): 14 s (bands at 61 k-points) and 24 s (bands at 330 k-points) on 16 vCPUs (AMD EPYC).", "r²SCAN single point with band energies (8 atoms, 112 k-points, bands at 30 k-points): 25 s on 4 vCPUs (AMD EPYC).", "r²SCAN+SOC single point with band energies (8 atoms, 84 k-points, with a search for the band edges over many further k-points): 61 s on 16 vCPUs (AMD EPYC).", "Together these used 34 vCPU-minutes."]}}